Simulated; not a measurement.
{"formula": "ScTaCr4", "space_group": "F-43m", "property": "orbital make-up of the electronic states", "method": {"name": "r²SCAN, with Löwdin's projections of the states", "program": "our DFT code", "known_error": "In our tests on 61 crystals, our DFT code and VASP agreed within 0.05 eV on a centre and 1 point on a share nine times in ten, but another choice of orbitals often changes a share by 10 to 60% of itself, and typically moves a centre by 0.1 eV, or by 0.3 for an early metal's d and 0.7 for a metal's p."}, "notes": ["Our DFT code projects the states on free atoms' orbitals, made orthogonal by Löwdin's method, and our own script averages over energy, so counts and shares are approximate.", "A shell's centre is the mean energy of the middle 80% of its filled states, over all its element's atoms, and its marks are the means around their 10% and 90% points. Its count includes its share of the bonds, so a formally empty shell has one too.", "Energies are from the Fermi level, and states are counted down to −17 eV. A shell may have gaps between its marks, so its centre is a mean and needn't be a level. Weight in a distant band can pull a mark far out, and the centre too.", "Densities of states are of both spins, and are converged to about 5%, except beside narrow peaks and in dips. Those at the Fermi level are averaged over about 0.1 eV, so beside a steep edge they take in its tail.", "The rest of the states lies in shells that aren't named, such as most elements' outer s, or in no orbital, as between the atoms. Most metals' empty p shells aren't projected on, so their neighbours' counts and shares take in part of that weight.", "The d shell of Sc is wide enough to take in part of the neighbours' states, so its weight in the filled states and at the Fermi level can be too high.", "These states are calculated without spin–orbit coupling, which would split Ta 5d.", "The remaining notes are on the crystal's structure and ground state.", "r²SCAN puts the magnetic metals Cr, Fe and Co too low in energy beside many of their compounds, so one that has been made can seem unstable, most of all where that element is among its competing phases."], "structure": {"cell": {"a": 6.96}, "sites": [["Sc", "4a", 0, 0, 0], ["Ta", "4c", 0.25, 0.25, 0.25], ["Cr", "16e", 0.6251, 0.6251, 0.6251]], "relaxed_in": "r²SCAN", "starting_structure": "a calculated one from the Alexandria database"}, "values": {"filled_shells": {"Sc 3d": {"electrons_per_atom": 1.9, "centre_eV": -1.57, "lower_mark_eV": -3.7, "upper_mark_eV": -0.4}, "Ta 5d": {"electrons_per_atom": 4.0, "centre_eV": -1.75, "lower_mark_eV": -3.4, "upper_mark_eV": -0.6}, "Cr 3d": {"electrons_per_atom": 5.2, "centre_eV": -1.67, "lower_mark_eV": -3.3, "upper_mark_eV": -0.6}}, "states_at_the_fermi_level_per_eV_per_atom": 0.44, "mean_states_per_eV_per_atom_in_ranges_from_the_fermi_level": {"−1.5 to 0 eV": 1.59, "−0.3 to 0 eV": 0.5, "0 to 0.3 eV": 0.46, "0 to 1.5 eV": 0.97}, "shares_at_the_fermi_level_percent": {"Cr 3d": 75, "Ta 5d": 7, "Sc 3d": 7, "the rest": 10}, "states_at_the_fermi_level_per_eV_per_atom_of_its_element": {"Sc 3d": 0.18, "Ta 5d": 0.19, "Cr 3d": 0.5}}, "ground_state": {"method": "r²SCAN", "program": "our DFT code", "energy_above_hull_meV_per_atom": 178, "magnetic_order": "none"}, "notes_on_the_results": {"notes": ["Within 1.5 eV of the Fermi level the density of states, per eV and atom and averaged over about 0.1 eV, is highest (2.65) at −1.00 eV. It stays above half of that from −1.93 to −0.48 eV, which reaches beyond those 1.5 eV. Within 1.5 eV of the Fermi level it is lowest (0.44) at the Fermi level."]}, "run_times": {"this_property": ["Our DFT code, r²SCAN single point with density of states (6 atoms, 9×9×9 k-mesh, 16×16×16 k-mesh for the density of states): 29 s on 4 vCPUs (AMD EPYC)."]}}